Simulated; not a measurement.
{"formula": "IrSbS", "space_group": "Pbca", "property": "point defect", "of": {"defect": "Sb vacancy"}, "method": {"name": "HSE06 supercell at one k-point, with the atoms held where r²SCAN left them after a search in PBEsol, and corrected for its size, with a higher spin's energy counted from its closed shell's by a second code", "program": "VASP 6.6.1, with our DFT code for the band gap and the permittivities, our DFT code for the step to the valence-band top, our DFT code for the energy of a higher spin against its closed shell, and pydefect 0.10.1 for the correction", "known_error": "This sort of defect wasn't checked systematically, but donors' levels deeper than 0.1 eV were 0.3 eV from measured ones on average, and anion vacancies' 0.5 eV. Any check of this hybrid's levels against measurement, here or in the notes, used r²SCAN's step from the supercell's highest filled level to the valence-band top. None was repeated with the hybrid's own step, which is used here. That step is calculated in our DFT code, and is taken to be the same in VASP. None of those checks against measurement had a state whose energy was counted from its closed shell's by a second code, as one is here."}, "notes": ["Charges from +3 to −3 were calculated, in a supercell of 96 atoms whose images lie 12.3 Å apart. There, at one mean-value k-point, away from Γ, VASP relaxed 25 defect structures with PBEsol, and then, with r²SCAN, the best at each charge that the defect held. A relaxation stops, often at its first step in the second functional, once it is predicted to gain under 4 meV more in the first or 8 meV in the second, and that gain is counted. One that runs out of steps may have up to 50 meV left. The size correction (after Kumagai and Oba) uses a static permittivity of 17.3 to 19.3 by axis.", "The remaining notes are on the crystal's structure and ground state.", "The gap in r²SCAN is typically 20 to 30% too narrow, by our tests."], "caution": "Some of these results are doubtful; see the notes after them.", "structure": {"cell": {"a": 6.074, "b": 6.159, "c": 12.189}, "sites": [["Ir", "8c", 0.0102, 0.1755, 0.1202], ["Sb", "8c", 0.118, 0.061, 0.3203], ["S", "8c", 0.1226, 0.6905, 0.5675]], "relaxed_in": "r²SCAN", "starting_structure": "a guess, made by putting other elements into another crystal's structure, and relaxing or resizing it with learned potentials"}, "values": {"host_band_gap_eV": 2.08, "stable_charges": null, "transition_levels": [{"charges": "+1/0", "above_valence_band_eV": null, "below_conduction_band_eV": null}, {"charges": "0/-1", "above_valence_band_eV": 1.04, "below_conduction_band_eV": 1.04}, {"charges": "-1/-2", "above_valence_band_eV": 1.32, "below_conduction_band_eV": 0.76}, {"charges": "-2/-3", "above_valence_band_eV": 1.89, "below_conduction_band_eV": 0.19}]}, "ground_state": {"method": "r²SCAN", "program": "our DFT code", "energy_above_hull_meV_per_atom": 0, "magnetic_order": "none"}, "notes_on_the_results": {"notes": ["VASP then ran HSE06 on seven of the defect's structures and on the perfect cell, with the atoms held. Those are the states that were stable in r²SCAN or might become so, and the hybrid hasn't tested any other charge. The valence-band top is the perfect cell's highest level, moved by HSE06's own step from its k-point to the true top, and the gap of 2.1 eV is HSE06's by our DFT code. These values leave out spin–orbit coupling, which hardly changes the ground state's gap. The step from the perfect cell's highest filled level to the valence-band top is 0.06 eV, by two HSE06 runs in our DFT code on r²SCAN's structures: the perfect supercell at its one k-point, and the crystal's own cell on a k-mesh. Having only one k-point shifts that level, usually downwards through the exact exchange, and counting the step from it cancels that error.", "A charge of +3 isn't counted, since its last carriers may belong to the host, and stay near the defect only in so small a cell. But it may be a real state of the defect.", "The level (+3/+1) isn't settled, and came out 0.01 eV above the valence-band top and 2.07 eV below the conduction-band bottom. (0/−1) lies 1.04 eV above the valence-band top and 1.04 eV below the conduction-band bottom. (−1/−2) lies 1.32 eV above the valence-band top and 0.76 eV below the conduction-band bottom. (−2/−3) lies 1.89 eV above the valence-band top and 0.19 eV below the conduction-band bottom.", "At a charge of +1, with two unpaired electrons and 50% of the atoms' spin on one Ir and one S, its nearest S (at first 2.52 Å away) moves about 0.05 Å outwards, and its 3 nearest Ir (at first 2.59 to 2.62 Å away) move about 0.1 Å outwards. At a charge of 0, with one unpaired electron and 62% of the atoms' spin on one Ir, its nearest S (at first 2.52 Å away) moves about 0.2 Å inwards, and its 3 nearest Ir (at first 2.59 to 2.62 Å away) move about 0.1 Å outwards. At a charge of −1, with two unpaired electrons and 63% of the atoms' spin on two Ir, its nearest S (at first 2.52 Å away) moves about 0.2 Å inwards, and its 3 nearest Ir (at first 2.59 to 2.62 Å away) move about 0.1 Å outwards. At a charge of +3, its nearest S (at first 2.52 Å away) moves about 0.35 Å inwards, and its 3 nearest Ir (at first 2.59 to 2.62 Å away) move about 0.15 Å outwards. At a charge of −2, with three unpaired electrons and 74% of the atoms' spin on three Ir, its nearest S (at first 2.52 Å away) moves about 0.2 Å inwards, and its 3 nearest Ir (at first 2.59 to 2.62 Å away) move about 0.1 Å outwards.", "Where a closed shell's last filled and first empty orbitals lay close in energy and were at least partly localised, our DFT code relaxed it in r²SCAN both without spin and as a triplet. For the charge of −1, where they lay 0.47 eV apart, the triplet lies 0.06 eV higher than the closed shell. So the spin at −1 is unsure in r²SCAN. Our DFT code then ran HSE06 on both spins, each held at its own structure in r²SCAN. The higher spin's energy is VASP's for the closed shell plus our DFT code's difference, and its atoms' spins are our DFT code's, by Hirshfeld's partition. In HSE06 the triplet at −1 is 0.11 eV lower than the closed shell, and takes its place. That is too near for HSE06 to settle the spin. No state with opposed spins and no net moment was sought.", "This method has missed carriers that trap themselves on low-spin Co in its oxides, so it may miss one on Ir here, and a level near a band edge may in truth be deeper. That near the valence-band top, and at so high a charge, (+3/+1) may not lie in the gap at all, given the error of the correction for the cell's size. That near the conduction-band bottom, and at so high a charge, (−2/−3) may not lie in the gap at all, given the error of the correction for the cell's size.", "Each charge's spin was chosen at a k-point that splits degenerate levels, and in PBEsol unless another came close there or a triplet was run as above, so a higher one may be the true one.", "In r²SCAN another spin lay about as low at a charge of −2. The hybrid wasn't run with that spin, so such a charge may be more stable than it seems here.", "Another form of this crystal is 4 meV per atom lower, so this one may be unstable to a distortion that this supercell can't hold.", "Separate calculations, on this crystal or similar ones, suggest that, at a charge of +3, +2 or +1, the vacancy may have a lower structure than this search found, in which an atom of another element has left its own site for the empty one. So the values that this is estimated to change most aren't given, and others may be off by some tenths of an eV. The other values and notes are for the structures that were found, which may persist behind a barrier that wasn't calculated."]}, "run_times": {"this_property": ["Our DFT code, r²SCAN single point (24 atoms, 24 k-points): 16 s on 4 vCPUs (AMD EPYC).", "Our DFT code, HSE06 single point with band energies (24 atoms, 75 k-points, bands at 6 k-points): 7.0 min on 32 vCPUs (AMD EPYC).", "Our DFT code, r²SCAN single point with band energies (24 atoms, 75 k-points, bands at 4 k-points): 9 s on 16 vCPUs (AMD EPYC).", "Our DFT code, r²SCAN DFPT Γ-point phonons, permittivity and Born charges with their ground state (24 atoms, 48 k-points, further k-points of its own for the field's response): 2.7 min on 16 vCPUs (AMD EPYC).", "pydefect, finite-size charge corrections, 37 runs: 2 to 3 s each on 4 vCPUs, summing to 93 s.", "Our DFT code, r²SCAN relaxation of a supercell's atoms, to compare its spins (95 atoms, 1 k-point, 5 steps): 11 min on 4 vCPUs (Intel Xeon).", "Our DFT code, r²SCAN relaxation of a supercell's atoms, to compare its spins (95 atoms, 1 k-point, spin-polarised, 7 steps): 9.1 min on 16 vCPUs (Intel Xeon).", "Our DFT code, HSE06 single point of a supercell, to compare its spins, 2 runs (95 atoms, 1 k-point): 12 min and 15 min (spin-polarised) on 4 vCPUs (Intel Xeon).", "Our DFT code, HSE06 single point of the perfect supercell for the step to the valence-band top (96 atoms, 1 k-point): 66 s on 16 vCPUs (Intel Xeon).", "Our DFT code, HSE06 single point with band edges for the step to the valence-band top (24 atoms, 32 k-points): 59 s on 16 vCPUs (Intel Xeon).", "Its runs, timed or not, include those on the perfect crystal, and the semilocal search for the defect's structures."]}}